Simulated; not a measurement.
{"formula": "Na4Ba3As4", "space_group": "Immm", "property": "effective masses", "method": {"name": "r²SCAN+rVV10 without spin–orbit coupling or phonons, as the bare bands' conductivity masses, averaged over each edge's carriers at 300 K", "program": "The DFT code and BoltzTraP2 26.3.1"}, "notes": ["A carrier's mass is the harmonic mean over directions.", "The distance to the next band is the least at one k-point, among the states within 0.1 eV of the edge.", "Coordinates of k are in the reciprocal axes of the conventional cell."], "caution": "Some of these results are doubtful; see the notes after them.", "structure": {"cell": {"a": 4.912, "b": 7.613, "c": 16.196}, "sites": [["Na", "8l", 0, 0.2997, 0.3244], ["Ba", "2a", 0, 0, 0], ["Ba", "4j", 0.5, 0, 0.3727], ["As", "4h", 0, 0.1647, 0.5], ["As", "4i", 0, 0, 0.2086]], "relaxed_in": "r²SCAN+rVV10", "starting_structure": "a calculated one, made by putting other elements into a structure from the Materials Project or the Crystallography Open Database and relaxing it with the learned potential PET-OMat"}, "values": {"electron_mass_mₑ": 0.47, "electron_masses_by_direction_mₑ": {"along b": 0.21, "along a": 0.63, "along c": 29}, "electron_density_of_states_mass_mₑ": 1.5, "effective_density_of_conduction_states_at_300_K_per_cm3": 4.5e+19, "conduction_bottom_at": "near k = (0, 0.48, 0)", "distance_to_the_next_conduction_band_eV": 1.15, "hole_mass_mₑ": 0.55, "hole_masses_by_direction_mₑ": {"along b": 0.27, "along a": 0.71, "along c": 3.2}, "hole_density_of_states_mass_mₑ": 0.8, "effective_density_of_valence_states_at_300_K_per_cm3": 1.8e+19, "valence_top_at": "zone-boundary point k = (0, 0, 1)", "distance_to_the_next_valence_band_eV": 0.15}, "ground_state": {"method": "r²SCAN+rVV10", "program": "dft", "energy_above_hull_meV_per_atom": 0, "magnetic_order": "none"}, "notes_on_the_results": {"notes": ["The gap of these bands, 0.21 eV, is well under HSE06's with spin–orbit coupling, 0.53, so a light band's mass is probably too light.", "The remaining notes are on the crystal's structure and ground state.", "In r²SCAN+rVV10, a gap as narrow as this crystal's is often half the real one, or less."], "on_the_method": {"known_error": "These bands' gap is far from HSE06's, which our tests don't cover, and a light band's mass can then be off by a factor of two or more."}}, "run_times": {"this_property": ["r²SCAN+rVV10 single point with band energies, 6 runs (11 atoms, 80 k-points): from 9 s (bands at 148 k-points) to 39 s (bands at 320 k-points) on 16 vCPUs, summing to 1.7 min.", "BoltzTraP2, band interpolation and Boltzmann transport (11 atoms, 4 bands, 657 irreducible k-points): 17 s on 4 vCPUs (Intel Xeon).", "Together these used 29 vCPU-minutes."]}}